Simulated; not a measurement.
{"formula": "La2ZnO4", "space_group": "Pnma", "property": "electric field gradients and quadrupole couplings", "method": {"name": "r²SCAN", "program": "dft", "known_error": "In our tests on 74 crystals, 83 quadrupole couplings of various elements lay typically 10% from the measured ones, and within 25% four times in five, though small ones can be far off."}, "notes": ["The gradients are for atoms at rest. Vzz is the tensor's principal value of largest size. A coupling is the size of eQVzz/h, for the isotope's tabulated quadrupole moment Q (Stone, IAEA, INDC(NDS)-0833, 2021). A site's number counts its element's sites in the structure's order.", "The remaining notes are on the crystal's structure and ground state.", "The gap in r²SCAN is typically 20 to 30% too narrow, by our tests."], "structure": {"cell": {"a": 11.389, "b": 3.835, "c": 11.044}, "sites": [["La", "4c", 0.0972, 0.25, 0.1935], ["La", "4c", 0.113, 0.25, 0.5931], ["Zn", "4c", 0.1896, 0.25, 0.8838], ["O", "4c", 0.0177, 0.25, 0.3932], ["O", "4c", 0.0339, 0.25, 0.8268], ["O", "4c", 0.2535, 0.25, 0.0368], ["O", "4c", 0.2799, 0.25, 0.7403]], "relaxed_in": "r²SCAN", "starting_structure": "a calculated one from the Materials Project"}, "values": {"sites": {"La1": {"Vzz_1e21_V_per_m2": 24.4, "asymmetry": 0.07, "Vzz_axis": "at 51° to its shortest bond (to O)", "isotope": "139La", "quadrupole_coupling_size_MHz": 122, "highest_NQR_line_MHz": 26.1}, "La2": {"Vzz_1e21_V_per_m2": 13.9, "asymmetry": 0.31, "Vzz_axis": "at 70° to its shortest bond (to O)", "isotope": "139La", "quadrupole_coupling_size_MHz": 69.0, "highest_NQR_line_MHz": 14.7}, "Zn": {"Vzz_1e21_V_per_m2": 20.0, "asymmetry": 0.23, "isotope": "67Zn", "quadrupole_coupling_size_MHz": 59.0, "highest_NQR_line_MHz": 17.5}, "O1": {"Vzz_1e21_V_per_m2": 1.16, "asymmetry": 0.09, "isotope": "17O", "quadrupole_coupling_size_MHz": 0.715, "highest_NQR_line_MHz": 0.214}, "O2": {"Vzz_1e21_V_per_m2": 4.18, "asymmetry": 0.14, "isotope": "17O", "quadrupole_coupling_size_MHz": 2.59, "highest_NQR_line_MHz": 0.772}, "O3": {"Vzz_1e21_V_per_m2": 6.2, "asymmetry": 0.46, "isotope": "17O", "quadrupole_coupling_size_MHz": 3.84, "highest_NQR_line_MHz": 1.11}, "O4": {"Vzz_1e21_V_per_m2": 4.47, "asymmetry": 0.62, "isotope": "17O", "quadrupole_coupling_size_MHz": 2.76, "highest_NQR_line_MHz": 0.779}}}, "ground_state": {"method": "r²SCAN", "program": "dft", "energy_above_hull_meV_per_atom": 37, "magnetic_order": "none"}, "run_times": {"this_property": ["r²SCAN single point with electric field gradients (28 atoms, 90 k-points): 12 s on 16 vCPUs (AMD EPYC)."]}}